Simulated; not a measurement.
{"formula": "Cs2NaErCl6", "space_group": "Fm-3m", "property": "point defect", "of": {"defect": "interstitial H"}, "method": {"name": "HSE06 supercell at one k-point, with the atoms held where r²SCAN+rVV10 left them after a search in PBEsol, and corrected for its size", "program": "VASP 6.6.1, with our DFT code for the band gap and the permittivities, and pydefect 0.10.1 for the correction", "known_error": "Hydrogen's levels were 0.09 eV from measured ones on average in eight semiconductors, though in wide gaps it came out deep where a shallow state is also seen."}, "notes": ["Charges from +1 to −1 were calculated, in a supercell of 50 atoms whose images lie 10.6 Å apart. There, at one mean-value k-point, away from Γ, VASP relaxed ten defect structures with PBEsol, and then, with r²SCAN+rVV10, the best at each charge that the defect held. A relaxation stops, often at its first step in the second functional, once it is predicted to gain under 4 meV more in the first or 8 meV in the second, and that gain is counted. One that runs out of steps may have up to 50 meV left. The size correction (after Kumagai and Oba) uses a static permittivity of 7.1.", "Only its likeliest places were calculated, so a lower one may have been missed. Only the nearest neighbours are listed, so longer bonds may be left out.", "The remaining notes are on the crystal's structure and ground state.", "Er is calculated as trivalent, with its 4f electrons held in the core, so their moment and levels are left out. Its PAW file is pslibrary's, regenerated with an added f projector that was set by agreement with VASP.", "The gap in r²SCAN+rVV10 is usually too narrow, but the 4f levels that are left out, above all Pr's and Tb's, can really lie inside a wide gap, and make the real one narrower still."], "caution": "Some of these results are doubtful; see the notes after them.", "values": {"host_band_gap_eV": 6.71, "stable_charges": [1, -1], "transition_levels": [{"charges": "+1/-1", "above_valence_band_eV": 3.82, "below_conduction_band_eV": 2.9}]}, "structure": {"cell": {"a": 10.59}, "sites": [["Cs", "8c", 0.25, 0.25, 0.25], ["Na", "4a", 0, 0, 0], ["Er", "4b", 0.5, 0.5, 0.5], ["Cl", "24e", 0.2555, 0, 0]], "relaxed_in": "r²SCAN+rVV10", "starting_structure": "a calculated one from the Materials Project"}, "ground_state": {"method": "r²SCAN+rVV10", "program": "our DFT code", "energy_above_hull_meV_per_atom": 0, "magnetic_order_without_4f_moments": "none"}, "notes_on_the_results": {"notes": ["VASP then ran HSE06 on three of the defect's structures and on the perfect cell, with the atoms held. Those are the states that were stable in r²SCAN or might become so, and the hybrid hasn't tested any other charge. The valence-band top is the perfect cell's highest level, moved by r²SCAN's step from its k-point to the true top, and the gap of 6.7 eV is HSE06's by our DFT code. The 4f electrons of Er are held in the core, so any band edge, level or trapping that they would bring is left out.", "As the Fermi level rises through the gap, the defect's charge goes from +1 to −1. (+1/−1) lies 3.82 eV above the valence-band top and 2.90 eV below the conduction-band bottom. It takes more than one electron at once (negative U), and there the charge 0 lies 0.44 eV higher.", "Counting from the valence-band top, the study from r²SCAN+rVV10's energies, in the same gap, has (+1/−1) at 3.76 eV.", "At a charge of +1, it has 2 Cl at 1.47 to 1.69 Å. At a charge of −1, it has 1 Er at 2.03 Å and 2 Cs at 2.91 Å, and 2 Cl atoms have moved 0.7 to 0.9 Å away from it.", "HSE06 often makes so wide a gap too narrow, by a few tenths of an eV or, in the widest, by over 2 eV, so levels may lie further from one edge or both than is given, and one just inside the true gap may be missed."]}, "run_times": {"this_property": ["Our DFT code, r²SCAN single point, 2 runs (10 atoms): 7 s (3×3×3 k-mesh) and 7 s (5×5×5 k-mesh) on 4 vCPUs (AMD EPYC).", "Our DFT code, r²SCAN single point with band energies, 3 runs (10 atoms): from 7 s (3×3×3 k-mesh, bands at 2 k-points) to 10 s (3×3×3 k-mesh, bands at 20 k-points) on 4 vCPUs (AMD EPYC), summing to 26 s.", "Our DFT code, HSE06 single point (10 atoms, 16 k-points): 16 s on 16 vCPUs (AMD EPYC).", "Our DFT code, r²SCAN DFPT Γ-point phonons, permittivity and Born charges with their ground state (10 atoms, 3×3×3 k-mesh, 4×4×4 k-mesh for the field's response in a reduced basis, 10×10×10 k-mesh for the sum of the electric susceptibility): 4.0 min on 4 vCPUs (AMD EPYC).", "pydefect, finite-size charge corrections, 12 runs: 2 to 4 s each on 4 vCPUs, summing to 30 s.", "Its runs, timed or not, include those on the perfect crystal, and the semilocal search for the defect's structures."]}}